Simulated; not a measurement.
{"formula": "Ca2UH8", "space_group": "Immm", "property": "electric field gradients and quadrupole couplings", "method": {"name": "r²SCAN", "program": "dft", "known_error": "In our tests on 74 crystals, none a known magnet or with a U, 83 quadrupole couplings lay typically 10% from the measured ones, but small ones can be far off, and in four salts with nearly degenerate d orbitals Fe's Mössbauer splittings were mostly 1.6 to 3 times too large."}, "notes": ["The gradients are for atoms at rest. Vzz is the tensor's principal value of largest size. A coupling is the size of eQVzz/h, for the isotope's tabulated quadrupole moment Q (Stone, IAEA, INDC(NDS)-0833, 2021). A site's number counts its element's sites in the structure's order.", "Spin–orbit coupling is left out, which can move the gradients at and beside U. In our tests it moved some heavy elements' by next to nothing, and Bi's in Bi₂Se₃ by over half.", "The gradients are those of the magnetic state, whose order, uneven filling of the orbitals or slight distortion can give a site a gradient or an asymmetry that the structure's symmetry forbids. Where it makes a site's atoms differ, the largest is given. An NQR line leaves out the hyperfine field of that order, which would split it.", "Our tests had no ²H.", "The remaining notes are on the crystal's structure and ground state.", "A partly filled 5f shell has several states in r²SCAN, and a calculation can end in one that is up to 0.1 eV per atom above the lowest, with another gap and another ranking of the magnetic orders.", "The ground state's moments on uranium are the spins alone, without the orbital moments that spin–orbit coupling brings. The real moments on uranium, and their order, may be quite different, or they may vanish.", "r²SCAN puts the filled 5f levels of uranium too high and the empty ones too low, so the real gap may be much wider than r²SCAN's.", "With spin–orbit coupling a gap in r²SCAN is usually too narrow, so it needn't be nearer the real one than the gap without.", "r²SCAN can choose the wrong magnetic order, or give one to a crystal that really has none."], "caution": "The crystal's structure or ground state is in some doubt; see the notes after the results.", "structure": {"cell": {"a": 3.569, "b": 5.565, "c": 11.068}, "sites": [["Ca", "4i", 0, 0, 0.3218], ["U", "2a", 0, 0, 0], ["H", "4h", 0, 0.2344, 0.5], ["H", "4j", 0.5, 0, 0.1368], ["H", "8l", 0, 0.2585, 0.152]], "relaxed_in": "r²SCAN", "starting_structure": "a calculated one from the Alexandria database"}, "values": {"sites": {"Ca": {"Vzz_1e21_V_per_m2": 0.94, "asymmetry": 0.01, "Vzz_axis": "along c", "isotope": "43Ca", "quadrupole_coupling_size_MHz": 0.929, "highest_NQR_line_MHz": 0.199}, "U": {"Vzz_1e21_V_per_m2": null}, "H1": {"Vzz_1e21_V_per_m2": -0.16, "asymmetry": 0.44, "isotope": "2H", "quadrupole_coupling_size_MHz": 0.011, "highest_NQR_line_MHz": 0.009}, "H2": {"Vzz_1e21_V_per_m2": -0.29, "asymmetry": 0.58, "isotope": "2H", "quadrupole_coupling_size_MHz": 0.02, "highest_NQR_line_MHz": 0.018}, "H3": {"Vzz_1e21_V_per_m2": 0.29, "asymmetry": 0.25, "isotope": "2H", "quadrupole_coupling_size_MHz": 0.02, "highest_NQR_line_MHz": 0.016}}}, "ground_state": {"method": "r²SCAN", "program": "dft", "energy_above_hull_meV_per_atom": 0, "magnetic_order": "antiferromagnetic"}, "notes_on_the_results": {"notes": ["In 10²¹ V/m², Vzz comes out as −23.7 (asymmetry 0.75) at U. That isn't given as a value, since the f shell may be partly filled, and this calculation can't be relied on for which of its orbitals are filled.", "Among the atoms of Ca, Vzz lies along 2 different directions.", "The remaining notes are on the crystal's structure and ground state.", "In its magnetic order, a distortion shifts atoms by up to 0.03 Å, which is averaged out in the structure that is given."]}, "run_times": {"this_property": ["r²SCAN single point with electric field gradients (44 atoms, 144 k-points, spin-polarised): 2.1 min on 16 vCPUs (Intel Xeon)."]}}